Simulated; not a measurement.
{"formula": "RbSb", "space_group": "P2_12_12_1", "property": "effective masses", "method": {"name": "r²SCAN+rVV10 without spin–orbit coupling or phonons, as the bare bands' conductivity masses, averaged over each edge's carriers at 300 K", "program": "The DFT code and BoltzTraP2 26.3.1", "known_error": "In our tests against HSE06 with spin–orbit coupling, r²SCAN's mean masses were 8% off for the electrons of 12 semiconductors and 13% off for the holes of nine, which were mostly too light."}, "notes": ["A carrier's mass is the harmonic mean over directions.", "The distance to the next band is the least at one k-point, among the states within 0.1 eV of the edge.", "Spin–orbit coupling on its heavy atoms can change the masses markedly.", "The remaining notes are on the crystal's structure and ground state.", "Without spin–orbit coupling, a narrow gap in r²SCAN+rVV10 of a compound of Sb, Te, Hg or Tl can be too wide as well as too narrow."], "values": {"electron_mass_mₑ": 0.46, "electron_masses_by_direction_mₑ": {"along a": 0.25, "along c": 0.64, "along b": 1.1}, "electron_density_of_states_mass_mₑ": 0.53, "effective_density_of_conduction_states_at_300_K_per_cm3": 9.7e+18, "conduction_bottom_at": "Γ", "distance_to_the_next_conduction_band_eV": 0.33, "hole_mass_mₑ": 1.0, "hole_masses_by_direction_mₑ": {"along a": 0.42, "along c": 3.3, "along b": 3.6}, "hole_density_of_states_mass_mₑ": 1.6, "effective_density_of_valence_states_at_300_K_per_cm3": 5.2e+19, "valence_top_at": "Γ", "distance_to_the_next_valence_band_eV": 0.0}, "structure": {"cell": {"a": 7.188, "b": 7.288, "c": 12.781}, "sites": [["Rb", "4a", 0.0909, 0.101, 0.4177], ["Rb", "4a", 0.1756, 0.3388, 0.7844], ["Sb", "4a", 0.0891, 0.554, 0.533], ["Sb", "4a", 0.177, 0.1694, 0.1214]], "relaxed_in": "r²SCAN+rVV10", "starting_structure": "a measured one from the Crystallography Open Database"}, "ground_state": {"method": "r²SCAN+rVV10", "program": "dft", "energy_above_hull_meV_per_atom": 0, "magnetic_order": "none"}, "run_times": {"this_property": ["r²SCAN+rVV10 single point with band energies, 6 runs (16 atoms, 36 k-points): from 12 s (bands at 24 k-points) to 82 s (bands at 320 k-points) on 16 vCPUs (AMD EPYC), summing to 4.8 min.", "BoltzTraP2, band interpolation and Boltzmann transport (16 atoms, 6 bands, 447 irreducible k-points): 8 s on 4 vCPUs (AMD EPYC).", "Together these used 77 vCPU-minutes."]}}